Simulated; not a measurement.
{"material": "amorphous SiO₂/largely crystalline HfO₂ with an oxide layer of 50% Ho and 50% Lu", "family": "dipole layers between amorphous silica and largely crystalline hafnia", "design": {"dopant": "Lu", "codopant": "Ho", "share": 50}, "added_cations_1e14_per_cm2": {"Ho": 3.63, "Lu": 3.63}, "method": "Learned potentials made this structure. NEP89 quenched the two films, and PET-MAD relaxed them, and then, with every mass set to 25 u, melted the middle of the stack at 5000 K, held it at 3200 K for 4.5 ps, cooled it to 1400 K in 9 ps and then to 100 K, and relaxed it. r²SCAN in our DFT code at 500 eV (PAW, Γ point, dipole correction) then relaxed it for up to 12 steps, towards 0.12 eV/Å. Atoms tagged 0 stayed where the potentials put them, and those tagged 2 moved as one body. The undoped stacks' and crystalline oxides' values were calculated beforehand in our DFT code, with the same PAW files. A threshold shift is the vacuum step of a blank, which is the same stack with a layer of HfO₂, less this stack's. The learned potential is poor for open 4f shells, so it melted Y in place of Ho, and only the DFT relaxation tells the two apart. There Ho is trivalent, with its 4f electrons held in the core, so their levels are left out of the gap.", "check_against_measurements": "This method missed its check: for six elements, differences between mean shifts were 0.32 V off, where 0.25 was allowed and predicting no change gives 0.44. That supports a large change's direction, and not its size. The other quantities are unchecked. No measured shift was compared for Ho. No measured shift was compared for Lu.", "limits": "There is no silicon channel, gate metal or fixed charge, and the layer was put at the interface by hand. The potentials have no explicit long-range electrostatics. PET-MAD's energies favour large dipoles more than r²SCAN's do, so it probably exaggerates differences between layers. The slab's free faces can set its gap. The melt's height is fixed by an assumed volume for each oxide, which the added thickness mostly repeats.", "note": "This is one small glass. Its step scatters from glass to glass by 0.6 to 1.2 V, depending on the layer, so only the mean of many is a prediction. A state's shares are as our DFT code divides it among the atoms, and another division would give other shares.", "caution": "Some of these results are doubtful; see the notes after them.", "zero_of_the_shifts": "The blank only adds HfO₂ to HfO₂, which should shift nothing, yet its vacuum step lies 0.26 ± 0.05 V from that of the stack with no layer, for an unknown cause. So the zero of these shifts is unsure by about that much, and those from the blank were mostly more negative than the measured ones. This layer's mean shift is negative from the blank and positive from the stack with no layer, so the calculation doesn't show which way it moves a threshold.", "threshold_shift_of_all_cells_V": {"mean": -0.219, "standard_error": 0.072, "cells": 128, "mean_from_the_stack_with_no_layer": 0.046}, "r2SCAN": {"vacuum_step_hafnia_less_silica_eV": -1.146, "slab_gap_eV": 4.336, "highest_filled_state_shares": {"Si": 0.0, "O": 0.93, "Hf": 0.03, "Ho": 0.03, "Lu": 0.01}, "lowest_empty_state_shares": {"Si": 0.01, "O": 0.43, "Hf": 0.53, "Ho": 0.03, "Lu": 0.0}, "threshold_shift_V": -0.121, "largest_force_left_eV_per_angstrom": 0.085, "dopants": {"Ho": {"effective_coordination_number": 5.58, "oxygen_bond_angstrom": 2.278, "share_of_its_oxygens_on_Si": 0.53, "share_of_its_oxygens_on_Hf": 0.53}, "Lu": {"effective_coordination_number": 4.89, "oxygen_bond_angstrom": 2.185, "share_of_its_oxygens_on_Si": 0.83, "share_of_its_oxygens_on_Hf": 0.11}}, "Si_O_Si_bridges": 40, "oxygens_on_one_Si": 16, "O_O_bonds": 0}, "structure_from_the_learned_potentials": {"cell_angstrom": [10.5, 10.5, 29.0], "elements": "Si O Si O O O O O O Si O O Si O O O Si O O O Si O O O Si O O O O O Si O Si Si Si Si Si Si O O O O O Si Si O O O Si O O Si O Si Si O O Si O Si O O O O Si O O O O O Si O O O O Hf O O O O Hf O O Hf O Hf Hf O O O O O Hf O Hf O Hf O Hf Hf Hf O Hf O Hf O Hf O Hf O O Hf O O Hf O Hf O O O O O O Hf Hf Hf Hf O O O O Hf O O O O O O O O O Hf O O O O O Ho O Ho O O Lu O O O O Lu O Ho Ho Lu O Lu", "tags": "11010110011110111000000011111010111100011100100100101001100110111001000112222112122212121111211211121212221122211211221112111221122222221111221211111111111111111111", "positions_angstrom": [[10.429, 4.979, 13.118], [3.205, 4.733, 14.693], [9.562, 9.841, 6.552], [0.193, 4.849, 14.724], [8.583, 8.67, 5.944], [0.696, 3.862, 12.262], [9.556, 0.732, 13.583], [3.155, 3.699, 8.107], [9.185, 4.072, 5.847], [4.203, 7.097, 10.806], [0.971, 1.261, 11.872], [0.539, 9.27, 12.681], [6.605, 8.466, 9.574], [2.905, 9.26, 7.84], [3.863, 0.742, 9.427], [5.694, 3.04, 9.918], [3.808, 9.582, 9.144], [1.441, 1.63, 7.543], [7.373, 2.01, 6.027], [2.531, 6.176, 7.557], [7.741, 3.559, 6.478], [5.068, 5.57, 7.837], [2.299, 7.861, 5.617], [6.284, 1.317, 8.298], [0.599, 0.357, 13.17], [1.421, 2.937, 9.882], [7.634, 9.293, 10.478], [6.073, 4.796, 12.578], [7.402, 2.601, 16.238], [8.574, 0.166, 7.569], [7.758, 7.929, 13.474], [7.752, 3.458, 8.134], [5.383, 1.364, 9.643], [7.393, 3.368, 9.716], [7.508, 5.286, 12.029], [5.996, 3.105, 15.437], [7.122, 0.737, 7.042], [2.515, 6.272, 5.94], [0.587, 4.054, 7.563], [1.722, 0.524, 14.375], [7.663, 4.799, 10.485], [3.589, 5.794, 9.941], [2.121, 0.061, 5.639], [1.067, 1.28, 5.974], [6.358, 9.406, 14.833], [4.037, 5.784, 5.463], [10.129, 0.573, 5.64], [0.375, 6.492, 12.643], [3.575, 5.255, 8.391], [0.416, 9.106, 7.064], [8.794, 4.785, 12.954], [7.108, 8.424, 6.643], [1.435, 7.869, 14.672], [5.492, 5.781, 6.276], [1.964, 9.177, 6.514], [5.407, 9.41, 8.969], [5.807, 0.938, 11.175], [1.657, 3.068, 8.279], [7.347, 8.009, 8.202], [1.591, 2.727, 11.487], [5.767, 7.278, 10.307], [6.373, 9.893, 6.484], [3.418, 8.498, 10.304], [3.08, 2.808, 12.1], [0.326, 7.881, 13.496], [0.985, 2.749, 5.265], [1.237, 5.369, 5.391], [8.141, 2.21, 10.535], [6.233, 7.219, 6.01], [6.572, 4.59, 5.95], [0.334, 4.105, 5.962], [7.174, 9.473, 13.286], [2.196, 3.946, 17.495], [2.24, 8.119, 21.915], [0.477, 3.186, 23.73], [3.989, 7.005, 22.201], [5.735, 5.599, 21.716], [0.495, 1.493, 19.94], [3.972, 1.458, 20.037], [7.493, 0.379, 23.667], [5.678, 0.008, 19.612], [3.985, 3.19, 23.728], [0.484, 0.376, 23.672], [3.983, 1.754, 22.203], [3.888, 4.157, 19.685], [0.489, 7.002, 22.208], [9.172, 5.305, 19.555], [7.481, 3.188, 23.726], [5.82, 3.89, 18.148], [2.352, 1.455, 17.981], [4.003, 6.698, 20.057], [9.262, 7.893, 14.086], [9.232, 4.338, 23.303], [9.171, 1.263, 18.013], [5.734, 5.307, 19.618], [2.228, 0.342, 21.718], [9.255, 10.488, 19.605], [2.302, 6.643, 18.175], [7.453, 2.674, 18.446], [2.231, 4.337, 23.303], [2.252, 0.131, 19.539], [5.733, 2.87, 21.908], [0.546, 7.954, 18.271], [3.982, 5.629, 23.669], [0.479, 1.752, 22.201], [3.995, 8.437, 23.73], [7.367, 7.974, 18.463], [0.335, 6.749, 19.936], [5.734, 4.339, 23.297], [7.489, 8.438, 23.728], [5.74, 8.122, 21.906], [4.054, 7.854, 18.236], [0.518, 4.203, 19.621], [9.232, 5.598, 21.722], [2.227, 5.28, 19.627], [5.954, 2.327, 14.012], [9.242, 9.59, 23.299], [9.243, 8.12, 21.914], [5.765, 1.394, 18.2], [9.217, 3.873, 17.906], [0.582, 9.475, 19.738], [0.494, 8.435, 23.735], [7.601, 6.913, 12.26], [4.112, 2.681, 18.255], [0.525, 2.671, 18.154], [7.484, 1.754, 22.197], [5.742, 9.587, 23.298], [7.453, 6.758, 20.124], [7.542, 4.164, 19.912], [5.736, 0.345, 21.716], [7.48, 5.631, 23.675], [7.489, 7.005, 22.202], [3.986, 0.379, 23.671], [2.23, 2.866, 21.918], [9.238, 0.345, 21.711], [2.225, 5.594, 21.72], [2.188, 9.162, 17.593], [3.872, 9.404, 19.668], [4.511, 2.675, 16.153], [7.463, 9.45, 19.884], [0.483, 5.627, 23.68], [2.24, 9.588, 23.303], [7.55, 1.451, 20.075], [9.231, 2.872, 21.909], [6.648, 7.666, 14.705], [4.141, 6.879, 12.39], [5.696, 6.641, 18.133], [1.978, 6.0, 15.989], [4.821, 9.748, 14.839], [8.948, 1.078, 15.735], [6.294, 4.716, 15.344], [7.41, 10.04, 15.835], [5.138, 2.879, 12.177], [9.216, 8.904, 18.112], [3.784, 7.398, 16.089], [5.716, 9.121, 18.023], [0.333, 2.318, 16.158], [4.868, 6.036, 14.242], [0.04, 6.62, 16.834], [2.363, 2.784, 15.285], [8.878, 5.204, 16.132], [2.852, 9.313, 15.44], [8.349, 6.257, 17.918], [7.867, 0.442, 11.652]]}, "structure_after_r2SCAN": {"cell_angstrom": [10.5, 10.5, 29.0], "elements": "Si O Si O O O O O O Si O O Si O O O Si O O O Si O O O Si O O O O O Si O Si Si Si Si Si Si O O O O O Si Si O O O Si O O Si O Si Si O O Si O Si O O O O Si O O O O O Si O O O O Hf O O O O Hf O O Hf O Hf Hf O O O O O Hf O Hf O Hf O Hf Hf Hf O Hf O Hf O Hf O Hf O O Hf O O Hf O Hf O O O O O O Hf Hf Hf Hf O O O O Hf O O O O O O O O O Hf O O O O O Ho O Ho O O Lu O O O O Lu O Ho Ho Lu O Lu", "tags": "11010110011110111000000011111010111100011100100100101001100110111001000112222112122212121111211211121212221122211211221112111221122222221111221211111111111111111111", "positions_angstrom": [[10.027, 4.711, 12.794], [3.012, 4.485, 14.28], [9.562, 9.841, 6.552], [-0.012, 4.548, 14.325], [8.583, 8.67, 5.944], [0.131, 3.522, 11.919], [9.285, 0.421, 13.156], [3.155, 3.699, 8.107], [9.185, 4.072, 5.847], [4.11, 7.128, 10.759], [0.673, 0.949, 11.444], [0.233, 8.935, 12.201], [6.539, 8.464, 9.543], [2.905, 9.26, 7.84], [3.734, 0.776, 9.277], [5.507, 3.038, 9.801], [3.759, 9.607, 9.133], [1.441, 1.63, 7.543], [7.373, 2.01, 6.027], [2.531, 6.176, 7.557], [7.741, 3.559, 6.478], [5.068, 5.57, 7.837], [2.299, 7.861, 5.617], [6.284, 1.317, 8.298], [0.309, -0.004, 12.709], [1.475, 2.897, 9.857], [7.528, 9.261, 10.502], [5.67, 4.657, 12.303], [7.245, 2.372, 15.721], [8.574, 0.166, 7.569], [7.426, 7.837, 13.365], [7.752, 3.458, 8.134], [5.25, 1.362, 9.523], [7.226, 3.342, 9.66], [7.144, 5.155, 11.923], [5.816, 2.851, 14.967], [7.122, 0.737, 7.042], [2.515, 6.272, 5.94], [0.587, 4.054, 7.563], [1.398, 0.151, 13.917], [7.471, 4.789, 10.387], [3.524, 5.793, 9.934], [2.121, 0.061, 5.639], [1.067, 1.28, 5.974], [6.025, 9.302, 14.712], [4.037, 5.784, 5.463], [10.129, 0.573, 5.64], [-0.12, 6.213, 12.245], [3.575, 5.255, 8.391], [0.416, 9.106, 7.064], [8.372, 4.57, 12.906], [7.108, 8.424, 6.643], [1.09, 7.522, 14.232], [5.492, 5.781, 6.276], [1.964, 9.177, 6.514], [5.361, 9.452, 8.956], [5.509, 0.915, 11.065], [1.657, 3.068, 8.279], [7.347, 8.009, 8.202], [1.242, 2.466, 11.378], [5.657, 7.278, 10.219], [6.373, 9.893, 6.484], [3.349, 8.543, 10.293], [2.562, 2.521, 12.332], [-0.043, 7.609, 13.092], [0.985, 2.749, 5.265], [1.237, 5.369, 5.391], [7.915, 2.194, 10.521], [6.233, 7.219, 6.01], [6.572, 4.59, 5.95], [0.334, 4.105, 5.962], [6.78, 9.338, 13.144], [1.963, 3.634, 16.994], [1.943, 7.709, 21.284], [0.18, 2.776, 23.099], [3.692, 6.595, 21.571], [5.437, 5.189, 21.085], [0.262, 1.118, 19.334], [3.672, 1.074, 19.406], [7.196, -0.031, 23.036], [5.391, -0.372, 18.982], [3.688, 2.78, 23.098], [0.186, -0.033, 23.042], [3.685, 1.344, 21.573], [3.64, 3.774, 19.105], [0.192, 6.592, 21.578], [8.892, 4.96, 18.922], [7.183, 2.778, 23.095], [5.564, 3.517, 17.556], [2.096, 1.106, 17.329], [3.714, 6.305, 19.446], [8.977, 7.816, 13.814], [8.934, 3.928, 22.672], [8.96, 0.913, 17.466], [5.474, 4.943, 18.995], [1.93, -0.068, 21.088], [8.948, 10.068, 18.996], [2.003, 6.318, 17.606], [7.192, 2.314, 17.91], [1.934, 3.927, 22.673], [1.951, -0.241, 18.9], [5.435, 2.46, 21.278], [0.243, 7.58, 17.718], [3.684, 5.219, 23.039], [0.182, 1.342, 21.57], [3.698, 8.028, 23.099], [7.057, 7.588, 17.781], [0.015, 6.378, 19.354], [5.437, 3.929, 22.667], [7.191, 8.028, 23.097], [5.442, 7.712, 21.276], [3.747, 7.5, 17.685], [0.247, 3.843, 19.052], [8.935, 5.188, 21.092], [1.97, 4.882, 18.997], [5.921, 2.105, 13.517], [8.945, 9.18, 22.668], [8.945, 7.71, 21.284], [5.492, 1.041, 17.597], [8.959, 3.49, 17.379], [0.274, 9.1, 19.168], [0.196, 8.025, 23.105], [7.217, 6.746, 12.237], [3.841, 2.319, 17.673], [0.28, 2.334, 17.604], [7.187, 1.344, 21.566], [5.444, 9.177, 22.668], [7.16, 6.387, 19.48], [7.273, 3.788, 19.338], [5.439, -0.065, 21.085], [7.183, 5.221, 23.045], [7.191, 6.595, 21.572], [3.688, -0.031, 23.041], [1.933, 2.456, 21.287], [8.94, -0.065, 21.081], [1.928, 5.184, 21.089], [1.861, 8.849, 17.054], [3.58, 9.034, 19.088], [4.303, 2.383, 15.544], [7.154, 9.045, 19.23], [0.186, 5.217, 23.05], [1.943, 9.178, 22.673], [7.258, 1.026, 19.464], [8.934, 2.462, 21.279], [6.397, 7.58, 14.67], [3.992, 6.948, 12.337], [5.352, 6.272, 17.504], [1.637, 5.669, 15.487], [4.498, 9.668, 14.662], [8.757, 0.83, 15.273], [6.116, 4.461, 14.937], [7.131, 9.966, 15.623], [4.705, 2.788, 11.98], [8.923, 8.501, 17.504], [3.46, 7.099, 15.562], [5.396, 8.754, 17.393], [0.091, 2.069, 15.59], [4.619, 5.883, 14.08], [-0.305, 6.15, 16.421], [2.133, 2.503, 14.709], [8.526, 4.703, 15.59], [2.521, 9.014, 14.955], [7.924, 5.814, 17.274], [7.542, 0.458, 11.661]]}, "notes_on_the_results": {"known_limit": "Where our DFT code holds a lanthanide's 4f shell in the core, it uses pslibrary's PAW files with an added f projector. That projector was set by agreement with VASP, so a repeat in VASP isn't wholly independent. "}, "run_times": ["melt and quench of 2 cells with the learned potential PET-MAD, 64 runs (164 atoms): 3,390 to 8,119 s each on 4 vCPUs (AMD EPYC).", "r²SCAN relaxation in our DFT code, 128 runs (164 atoms): 139 to 1,400 s each on 16 vCPUs (AMD EPYC, Intel Xeon).", "HSE06 single point in our DFT code, 4 runs (164 atoms): 642 to 1,086 s each on 16 vCPUs (AMD EPYC, Intel Xeon)."]}